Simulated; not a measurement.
{"formula": "Bi2Po3", "space_group": "R-3m", "property": "band gap", "method": {"name": "HSE06, without phonons or spin–orbit coupling, but for the values that name the coupling", "program": "dft", "known_error": "In our tests HSE06 closed several narrow gaps, of up to 0.3 eV, and an optical one of 0.75 eV. A zero can also be false where the real crystal has a lower symmetry."}, "notes": ["The calculation keeps the crystal's symmetry, so it could miss a gap that needs orbitals or charges to order, or atoms to pair.", "The remaining notes are on the crystal's structure and ground state.", "Nearly all the compounds of Po from which the hull is built are copies of like elements' compounds, so a missing competing phase is likelier than usual."], "caution": "The crystal's structure or ground state is in some doubt; see the notes after the results.", "values": {"band_gap_eV": 0.0, "band_gap_with_spin_orbit_eV": 0.0}, "structure": {"cell": {"a": 4.498, "c": 31.498}, "sites": [["Bi", "6c", 0, 0, 0.3992], ["Po", "3a", 0, 0, 0], ["Po", "6c", 0, 0, 0.2106]], "relaxed_in": "r²SCAN+rVV10", "starting_structure": "a guess, made by putting other elements into another crystal's structure, with its cell estimated from like compounds, by learned potentials and a fit to DFT's volumes"}, "ground_state": {"method": "r²SCAN+rVV10", "program": "dft", "energy_above_hull_meV_per_atom": 0, "band_gap_eV": 0.0, "band_gap_with_spin_orbit_eV": 0.0, "magnetic_order": "none"}, "notes_on_the_results": {"notes": ["The bands touch, cross or nearly do, so any gap is under 0.05 eV.", "The band edges aren't followed once the gap has closed, so how far the bands overlap or have crossed is unknown.", "When HSE06 is made self-consistent with spin–orbit coupling, any gap is still under 0.05 eV.", "The remaining notes are on the crystal's structure and ground state.", "Only estimates put some other structures of this formula higher, so one may still be lower. They rest on stored DFT results in the DFT code's r²SCAN, shifted by a fit to the scale of the DFT code's r²SCAN+rVV10. Only the shift depends on structures that a learned potential relaxed.", "The ground state's bands, in r²SCAN+rVV10, touch or overlap only slightly, and that functional can close a real gap.", "Spin–orbit coupling takes the ground state's density of states at the Fermi level from 0.00 to 0.08 per eV per atom."]}, "run_times": {"this_property": ["HSE06 single point with band energies (5 atoms, 100 k-points, bands at 7 k-points): 48 s on 16 vCPUs (Intel Xeon).", "HSE06+SOC single point with band energies (5 atoms, 100 k-points, bands at 2 k-points): 2.9 min on 32 vCPUs (AMD EPYC).", "Together these used 1.7 vCPU-hours."]}}